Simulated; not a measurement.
{"formula": "BaGaBi", "space_group": "P6_3mc", "property": "Bader charges", "method": {"name": "r²SCAN+rVV10, with Bader's analysis of the density", "program": "our DFT code", "known_error": "In our tests on over 100 crystals, our DFT code's and VASP's mean charges of an element differed by 0.01 e in the median, and by about 0.3 e at most, in perchlorates, where our DFT code's match a calculation with all the electrons."}, "notes": ["A Bader charge is not an oxidation state: in a salt it's usually smaller, and in an alloy it also counts how the atoms share the space.", "Our own script averages the atoms' charges, and gives any maximum of the density on a bond between two like atoms of a non-metal or metalloid to those atoms.", "Electrons between the atoms, as in an electride, count as an atom's unless the density has a maximum there.", "The values leave out spin–orbit coupling."], "structure": {"cell": {"a": 4.653, "c": 10.768}, "sites": [["Ba", "2a", 0, 0, 0], ["Ga", "2b", "1/3", "2/3", 0.1782], ["Bi", "2b", "1/3", "2/3", 0.7771]], "relaxed_in": "r²SCAN+rVV10", "starting_structure": "a calculated one from the Alexandria database"}, "values": {"mean_charges_e": {"Ba": 1.22, "Ga": -0.3, "Bi": -0.92}, "mean_basin_volumes_Å3": {"Ba": 30.7, "Ga": 26.5, "Bi": 43.7}}, "ground_state": {"method": "r²SCAN+rVV10", "program": "our DFT code", "energy_above_hull_meV_per_atom": 103, "magnetic_order": "none"}, "run_times": {"this_property": ["Our DFT code, r²SCAN+rVV10 single point with Bader charges (6 atoms, 605 k-points): 38 s on 4 vCPUs (Intel Xeon)."]}}